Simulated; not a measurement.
{"formula": "Bi4TeS5", "space_group": "C2/m", "property": "orbital make-up of the electronic states", "method": {"name": "r²SCAN+rVV10, with Löwdin's projections of the states", "program": "our DFT code", "known_error": "In our tests on 61 crystals, our DFT code and VASP agreed within 0.05 eV on a centre and 1 point on a share nine times in ten, but another choice of orbitals often changes a share by 10 to 60% of itself, and typically moves a centre by 0.1 eV, or by 0.3 for an early metal's d and 0.7 for a metal's p."}, "notes": ["Our DFT code projects the states on free atoms' orbitals, made orthogonal by Löwdin's method, and our own script averages over energy, so counts and shares are approximate.", "A shell's centre is the mean energy of the middle 80% of its filled states, over all its element's atoms, and its marks are the means around their 10% and 90% points. Its count includes its share of the bonds, so a formally empty shell has one too.", "Energies are from the valence-band top, and states are counted down to −17 eV. A shell may have gaps between its marks, so its centre is a mean and needn't be a level. Weight in a distant band can pull a mark far out, and the centre too.", "The shares of the highest filled and the lowest empty state are means over any states that are degenerate with them. Those within 0.3 eV can differ, since a flatter band nearby can outweigh that state.", "The rest of the states lies in shells that aren't named, such as most elements' outer s, or in no orbital, as between the atoms.", "These states are calculated without spin–orbit coupling, which would split Bi 6p and Te 5p, and could mix or swap the make-up of the band edges.", "The remaining notes are on the crystal's structure and ground state.", "The ground state's two gaps alone don't show whether spin–orbit coupling has inverted the bands.", "Without spin–orbit coupling, the gap in r²SCAN+rVV10 of a compound of Pb, Bi or Po can be far wider than the real one, as it is in PbTe and Bi₂Te₃.", "With spin–orbit coupling a gap in r²SCAN+rVV10 is usually too narrow, unless the bands are inverted, so it needn't be nearer the real one than the gap without."], "structure": {"cell": {"a": 17.809, "b": 4.118, "c": 8.388, "beta": 105.87}, "sites": [["Bi", "4i", 0.186, 0, 0.1182], ["Bi", "4i", 0.4797, 0, 0.7108], ["Te", "2a", 0, 0, 0], ["S", "2c", 0, 0, 0.5], ["S", "4i", 0.338, 0, 0.1209], ["S", "4i", 0.3309, 0, 0.6523]], "relaxed_in": "r²SCAN+rVV10", "starting_structure": "a calculated one from the Alexandria database"}, "values": {"filled_shells": {"Bi 6s": {"electrons_per_atom": 1.9, "centre_eV": -10.15, "lower_mark_eV": -13.5, "upper_mark_eV": -3.3}, "Bi 6p": {"electrons_per_atom": 2.2, "centre_eV": null, "lower_mark_eV": null, "upper_mark_eV": -1.6}, "Te 5s": {"electrons_per_atom": 1.8, "centre_eV": -10.82, "lower_mark_eV": -12.5, "upper_mark_eV": -7.2}, "Te 5p": {"electrons_per_atom": 4.4, "centre_eV": -2.36, "lower_mark_eV": -5.9, "upper_mark_eV": -0.6}, "S 3p": {"electrons_per_atom": 4.7, "centre_eV": -2.0, "lower_mark_eV": -4.7, "upper_mark_eV": -0.5}}, "shares_within_0.3_eV_of_the_valence_band_top_percent": {"S 3p": 72, "Bi 6s": 12, "Te 5p": 12, "Bi 6p": 2, "the rest": 2}, "shares_within_0.3_eV_of_the_conduction_band_bottom_percent": {"Bi 6p": 66, "S 3p": 17, "Te 5s": 3, "Te 5p": 2, "Bi 6s": 1, "the rest": 11}, "shares_of_the_highest_filled_state_percent": {"S 3p": 48, "Te 5p": 38, "Bi 6s": 11, "Bi 6p": 1, "the rest": 1}, "shares_of_the_lowest_empty_state_percent": {"Bi 6p": 61, "S 3p": 17, "Te 5s": 7, "Bi 6s": 1, "the rest": 14}}, "ground_state": {"method": "r²SCAN+rVV10", "program": "our DFT code", "energy_above_hull_meV_per_atom": 134, "magnetic_order": "none"}, "notes_on_the_results": {"notes": ["Part of Bi 6p lies far down, among the s bands, which pull its lower mark down to −11.7 eV, and can pull its centre too, which comes out at −4.07 eV, so neither is given as a value."]}, "run_times": {"this_property": ["Our DFT code, r²SCAN+rVV10 single point with density of states (10 atoms, 196 k-points, 1,372-point k-mesh for the density of states): 39 s on 16 vCPUs (AMD EPYC)."]}}